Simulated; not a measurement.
{"formula": "MnCr2S4", "space_group": "Fd-3m", "property": "relaxed structure and ground state", "method": {"name": "vdW-DF3-opt2", "program": "VASP 6.6.1", "in_general": "The crystal is relaxed with density functional theory in VASP, a plane-wave PAW code, using vdW-DF3-opt2, a nonlocal van der Waals functional, with spin. DFT starts from a learned potential's guess (PET-MAD or PET-OMat) where that lies near the starting structure, and from the starting structure too where the guess goes far. A few collinear magnetic orders are tried wherever a moment survives, and the relaxation keeps the starting symmetry unless such an order lowers it. All this is at 0 K, for perfectly ordered crystals, without zero-point energy, spin–orbit coupling or a Hubbard U. VASP gives the energies, forces and stresses, and our own optimiser moves the atoms and the cell, with the stress corrected for the finite cutoff.", "caveats": ["This functional's exchange is a GGA's, which makes a magnetic insulator's gap far too narrow, or closes it. In our test rev-vdW-DF2 gave NiCl₂ 1.0 eV, where HSE06 gave 4.2."]}, "notes": ["This functional's exchange is a GGA's, which makes a magnetic insulator's gap far too narrow, or closes it. In our test rev-vdW-DF2 gave NiCl₂ 1.0 eV, where HSE06 gave 4.2."], "values": {"volume_Å3_per_atom": 17.62, "density_g_per_cm3": 3.87, "formation_energy_eV_per_atom": -0.751, "band_gap_eV": 0.14, "least_direct_gap_eV": 0.14, "magnetic_order": "ferrimagnetic", "net_spin_moment_μB_per_formula_unit": 1.0, "largest_atomic_spin_moment_μB": 3.77}, "structure": {"origin_choice": 2, "cell": {"a": 9.956}, "sites": [["Mn", "8a", 0.125, 0.125, 0.125], ["Cr", "16d", 0.5, 0.5, 0.5], ["S", "32e", 0.2607, 0.2607, 0.2607]], "relaxed_in": "vdW-DF3-opt2", "starting_structure": "a measured one from the Crystallography Open Database", "before_relaxation": {"space_group": "Fd-3m", "origin_choice": 2, "cell": {"a": 10.11}, "sites": [["Mn", "8a", 0.125, 0.125, 0.125], ["Cr", "16d", 0.5, 0.5, 0.5], ["S", "32e", 0.2613, 0.2613, 0.2613]]}}, "measured": ["Measured at an unlisted temperature: a = 10.110 Å (Raccah et al., Journal of Applied Physics, 1966; COD 9012044). The relaxed volume is 4.5% smaller. In the measured cell, the relaxed fractional coordinates put every atom within 0.02 Å of its measured place."], "notes_on_the_results": {"notes": ["Relaxed MnCr₂S₄: space group Fd-3m, 14 atoms in the primitive cell, 17.62 Å³ per atom, 3.87 g/cm³", "Neighbours: Mn has 4 S at 2.34 Å [MnS₄ tetrahedron]. Cr has 6 S at 2.39 Å [CrS₆ octahedron, angles 85 to 95°]. S has 1 Mn at 2.34 Å and 3 Cr at 2.39 Å. The shortest Cr–Cr distance is 3.52 Å.", "Formation energy: −0.751 eV per atom, from antiferromagnetic fcc Mn (space group Fm-3m, not its usual form), antiferromagnetic bcc Cr (space group Im-3m) and orthorhombic S₈ (space group Fddd).", "Magnetism: ferrimagnetic, with a net moment of 1.00 μB per formula unit (μ₀M = 0.094 T). Spins are parallel out to 3.52 Å, and opposed in all of the Cr–Mn pairs at 4.13 Å and in none of the Mn–Mn pairs at 4.31 Å. The moments within atomic spheres, whose radii are about 0.4 of each atom's shortest bond and so grow with it, are Mn −3.77, Cr 2.50, S −0.07 μB.", "This is the lowest state found from nine collinear starts. On the structure relaxed from parallel spins, rougher runs with fewer k-points give the states these energies in meV per Mn or Cr atom, by the share of pairs that are opposed: this order (none of Cr–Cr at 3.55 Å, all of Cr–Mn at 4.16 Å and none of Mn–Mn at 4.35 Å), −40; none of Cr–Cr at 3.55 Å, half of Cr–Mn at 4.16 Å and all of Mn–Mn at 4.35 Å, −36; 2/3 of Cr–Cr at 3.55 Å, half of Cr–Mn at 4.16 Å and half of Mn–Mn at 4.35 Å, −28; parallel, 0. With each relaxed and with the full k-points, this state lies 50 meV per Mn or Cr atom below parallel spins. The list leaves out further states, from −27 up.", "Band gap (vdW-DF3-opt2): 0.14 eV, direct, at Γ. Both edges belong to the minority spin."]}, "run_times": {"this_calculation": ["VASP, vdW-DF3-opt2 single point, 12 runs (14 atoms, spin-polarised): from 59 s (3×3×3 k-mesh, light settings) to 3.1 min (128 k-points) on 16 vCPUs, summing to 24 min.", "VASP, vdW-DF3-opt2 single point (28 atoms, 32 k-points, spin-polarised, light settings): 6.2 min on 32 vCPUs (Intel Xeon).", "The learned potential PET-OMat, finite-difference Hessian to precondition DFT's relaxation, 2 runs (14 atoms): 8 s each on 4 vCPUs (Intel Xeon).", "VASP, vdW-DF3-opt2 relaxation, 2 runs (14 atoms, 4×4×4 k-mesh, spin-polarised): 5.3 min (3 steps) and 6.6 min (4 steps) on 16 vCPUs (AMD EPYC).", "VASP, vdW-DF3-opt2 single point with band energies (14 atoms, 5×5×5 k-mesh, bands at 35 k-points, spin-polarised): 4.2 min on 16 vCPUs (AMD EPYC).", "Together these used 14 vCPU-hours."]}}